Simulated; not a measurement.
{"formula": "In2Se3", "space_group": "C2/m", "property": "spin–orbit splittings at the band edges", "method": {"name": "r²SCAN with spin–orbit coupling", "program": "dft", "known_error": "In our tests on 11 semiconductors with no atom heavier than tellurium, r²SCAN's split-off energies were typically 5% under the measured ones (in Carrier and Wei, arXiv:cond-mat/0403409), while its gaps are usually too narrow, and its spin splittings have had only one test against measurement (Sakano et al., arXiv:1205.3005)."}, "notes": ["The bands, and so the gap, were made self-consistent with spin–orbit coupling, with no atom moved.", "The crystal has an inversion, which with time reversal keeps every level twofold, so no band's spins are split.", "Coordinates of k are in the reciprocal axes of the conventional cell."], "caution": "The crystal's structure or ground state is in some doubt; see the notes after the results.", "structure": {"cell": {"a": 13.547, "b": 3.975, "c": 10.631, "beta": 93.9}, "sites": [["In", "4i", 0.0727, 0, 0.311], ["In", "4i", 0.3386, 0, 0.1126], ["Se", "4i", 0.1208, 0, 0.7263], ["Se", "4i", 0.1413, 0, 0.0725], ["Se", "4i", 0.355, 0, 0.571]], "relaxed_in": "r²SCAN+rVV10", "starting_structure": "a calculated one from the Alexandria database"}, "values": {"r²SCAN_gap_without_the_coupling_eV": 0.51, "r²SCAN_gap_with_the_coupling_eV": 0.51, "valence_top_at": "near k = (0, 0.25, 0)", "conduction_bottom_at": "Γ", "valence_spin_splitting_meV": 0, "valence_spin_splitting_coefficient_α_eV_Å": 0, "conduction_spin_splitting_meV": 0, "conduction_spin_splitting_coefficient_α_eV_Å": 0}, "measured": ["Measured on In2Se3 (alpha (3R), rhombohedral layered, R3m): band gap 1.25 eV (300 K, scanning tunnelling spectroscopy).", "Measured on In2Se3 (phase not stated): band gap 1.3 eV (indirect, bulk).", "Measured on In2Se3 (α): band gap 1.35 eV."], "ground_state": {"method": "r²SCAN+rVV10", "program": "dft", "energy_above_hull_meV_per_atom": 85, "magnetic_order": "none"}, "notes_on_the_results": {"notes": ["Without the coupling, neither edge is a threefold level that lies clear of the other bands, so no split-off energy is given.", "The remaining notes are on the crystal's structure and ground state.", "The crystal lies 85 meV per atom above another structure of this formula, one built by analogy with a form of In₂S₃, in space group I4_1/amd.", "Another structure of this formula, a measured one (COD 2106380) in space group P6_1, lies 81 meV per atom below the crystal.", "In r²SCAN+rVV10, a gap as narrow as this crystal's is often half the real one, or less."]}, "run_times": {"this_property": ["r²SCAN single point, 2 runs (10 atoms): 16 s (40 k-points) and 32 s (144 k-points) on 4 vCPUs (Intel Xeon).", "r²SCAN single point with band energies (10 atoms, 96 k-points, bands at 132 k-points): 9 s on 16 vCPUs (AMD EPYC).", "r²SCAN single point with band energies (10 atoms, 96 k-points, bands at 14 k-points): 36 s on 4 vCPUs (Intel Xeon).", "r²SCAN+SOC single point with band energies (10 atoms, 60 k-points, with a search for the band edges over many further k-points): 11 s on 16 vCPUs (AMD EPYC).", "Together these used 11 vCPU-minutes."]}}